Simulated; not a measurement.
{"formula": "K2GaF5", "space_group": "C2/m", "property": "band gap", "method": {"name": "HSE06, without phonons or spin–orbit coupling, but for the values that name the coupling", "program": "dft"}, "notes": ["Coordinates of k are in the reciprocal axes of the conventional cell."], "structure": {"cell": {"a": 12.96, "b": 5.643, "c": 7.202, "beta": 118.12}, "sites": [["K", "4i", 0.0264, 0, 0.7518], ["K", "4i", 0.333, 0, 0.7254], ["Ga", "4i", 0.3116, 0, 0.2189], ["F", "4e", 0.25, 0.25, 0], ["F", "4i", 0.1603, 0, 0.1943], ["F", "4i", 0.4409, 0, 0.1708], ["F", "8j", 0.1371, 0.2601, 0.5809]], "relaxed_in": "r²SCAN", "starting_structure": "a guess, made by putting other elements into another crystal's structure, and relaxing or resizing it with learned potentials"}, "values": {"band_gap_eV": 8.33, "gap_type": "indirect, but nearly direct", "valence_top_at": "zone-boundary point k = (1, 0, 0)", "conduction_bottom_at": "Γ", "least_direct_gap_eV": 8.34, "least_direct_gap_at": "Γ", "band_gap_with_spin_orbit_eV": 8.33}, "ground_state": {"method": "r²SCAN", "program": "dft", "energy_above_hull_meV_per_atom": 0, "band_gap_eV": 6.89, "magnetic_order": "none"}, "notes_on_the_results": {"notes": ["Spin–orbit coupling doesn't change the gap in r²SCAN on this structure, and so is taken not to change HSE06's."], "on_the_method": {"known_error": "In our tests on 19 halides to which it gave over 6 eV, HSE06 was 2 eV narrower than the measured gap on average."}}, "run_times": {"this_property": ["HSE06 single point with band energies (16 atoms, 30 k-points, bands at 5 k-points): 21 s on 16 vCPUs (Intel Xeon).", "r²SCAN+SOC single point with band energies (16 atoms, 48 k-points, with a search for the band edges over many further k-points): 23 s on 16 vCPUs (Intel Xeon).", "Together these used 12 vCPU-minutes.", "Of these, the runs added for a study of the band edges with spin–orbit coupling (methods run: r²SCAN+SOC) used 6.1 vCPU-minutes.", "A calculation may also rest on runs that weren't added for it."]}}